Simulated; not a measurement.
{"formula": "C14H10Br2HgN4S2", "space_group": "C2/c", "property": "relaxed structure and formation energy", "method": {"name": "r²SCAN+rVV10", "program": "dft", "known_error": "On molecular and organic crystals with hydrogen in our tests, none with a Hubbard U, it put 14 formation energies 0.1 eV per atom below their measured enthalpies, and made volumes 5% too small, on average. Its competing phases and elements may have used any of our builds. Put on one zero, their energies agreed within 0.13 meV per atom in nine of ten, but about one magnetic run in fifty ended in another state."}, "notes": ["The values with spin–orbit coupling rest on a further run, with no atom moved. All the others leave it out.", "The hull is built from a list of measured and predicted phases of these elements, in the same method. Most of those were relaxed by a learned potential and then loosely by DFT, which in a few left the potential's cell as it was.", "The formation energy leaves out zero-point energy, which matters with so much hydrogen.", "An organic compound can lie far above the hull and still keep, since its bonds change only over high barriers.", "The groups are judged by their atoms' distances, and leave out bonds to metals.", "A label such as C1 counts that element's sites, in the structure's order.", "Our list of phases has no other structure of this formula, so none was compared.", "The gap in r²SCAN+rVV10 is typically 20 to 30% too narrow, by our tests."], "values": {"formation_energy_eV_per_atom": 0.05, "energy_above_hull_meV_per_atom": 319, "cohesive_energy_eV_per_atom": 4.81, "band_gap_eV": 2.93, "gap_is_direct": false, "least_direct_gap_eV": 3.0, "density_g_per_cm3": 2.53, "volume_Å3_per_atom": 13.09, "magnetic_order": "none", "formation_energy_with_spin_orbit_eV_per_atom": 0.05, "band_gap_with_spin_orbit_eV": 2.92, "least_direct_gap_with_spin_orbit_eV": 2.99, "covalent_groups_of_non_metals_per_formula_unit": {"C14H10N4S2": 1}, "dimensions_of_bonding": 1, "is_polar": false, "nearest_neighbours_Å": {"C–H": 1.08, "C–N": 1.32, "C–S": 1.76, "Hg–N": 2.49, "Hg–Br": 2.55}, "neighbours": {"Hg": "2 N at 2.49 Å, 2 Br at 2.55 Å and 2 S at 3.26 Å", "C1, C5, C6 and C7": "1 H at 1.08 to 1.09 Å and 2 C at 1.37 to 1.41 Å (C–C–C 117 to 119°)", "C2 and C4": "1 N at 1.32 to 1.33 Å, 1 C at 1.39 to 1.41 Å (N–C–C 123 to 124°) and 1 S at 1.76 to 1.78 Å", "C3": "1 H at 1.08 Å, 1 N at 1.34 Å and 1 C at 1.38 Å (N–C–C 123°)", "N1": "1 C at 1.32 Å and 1 N at 1.34 Å (C–N–N 119°)", "N2": "2 C at 1.33 and 1.34 Å (118° apart) and 1 Hg at 2.49 Å", "H1, H2, H3, H4 and H5": "1 C at 1.08 to 1.09 Å", "S": "2 C at 1.76 and 1.78 Å (100° apart) and 1 Hg at 3.26 Å", "Br": "1 Hg at 2.55 Å"}, "shortest_distances_of_other_pairs_Å": {"Hg–C": 3.29}, "lowest_mixture_of_other_formulas": [{"formula": "C", "share_of_atoms": 0.418}, {"formula": "NH4Br", "space_group": "P-43m", "share_of_atoms": 0.364, "formation_energy_eV_per_atom": -0.6, "structure_is_from": "the Materials Project"}, {"formula": "(NH4)2S5", "space_group": "P2_1/c", "share_of_atoms": 0.091, "formation_energy_eV_per_atom": -0.3, "structure_is_from": "the Materials Project"}, {"formula": "HgS", "space_group": "P3_221", "share_of_atoms": 0.061, "formation_energy_eV_per_atom": -0.242, "structure_is_from": "the Materials Project"}, {"formula": "N2", "space_group": "P4_2/mnm", "share_of_atoms": 0.036, "formation_energy_eV_per_atom": -0.047, "structure_is_from": "the Materials Project"}, {"formula": "C3H6N6", "space_group": "P2_1/c", "share_of_atoms": 0.03, "formation_energy_eV_per_atom": -0.23}], "energy_above_that_mixture_meV_per_atom": 319}, "structure": {"cell": {"a": 16.165, "b": 12.366, "c": 9.738, "beta": 117.42}, "sites": [["Hg", "4e", 0, 0.2438, 0.25], ["C", "8f", 0.031, 0.0943, 0.827], ["C", "8f", 0.0598, 0.1957, 0.8986], ["C", "8f", 0.1035, 0.4842, 0.2308], ["C", "8f", 0.1473, 0.3387, 0.1338], ["C", "8f", 0.1556, 0.4457, 0.6906], ["C", "8f", 0.2043, 0.4022, 0.095], ["C", "8f", 0.207, 0.4872, 0.6212], ["N", "8f", 0.0303, 0.2888, 0.8252], ["N", "8f", 0.0976, 0.3782, 0.2003], ["H", "8f", 0.0569, 0.0197, 0.8915], ["H", "8f", 0.0659, 0.4855, 0.7903], ["H", "8f", 0.1552, 0.3601, 0.7129], ["H", "8f", 0.2435, 0.3654, 0.0421], ["H", "8f", 0.2485, 0.4345, 0.5881], ["S", "8f", 0.1387, 0.1972, 0.0979], ["Br", "8f", 0.1307, 0.1789, 0.5072]], "relaxed_in": "r²SCAN+rVV10", "before_relaxation": {"source": "a measured one from the Crystallography Open Database", "space_group": "C2/c", "cell": {"a": 16.393, "b": 12.495, "c": 9.765, "beta": 117.44}, "sites": [["Hg", "4e", 0, 0.248, 0.25], ["C", "8f", 0.0306, 0.0926, 0.8266], ["C", "8f", 0.0593, 0.1942, 0.8972], ["C", "8f", 0.1, 0.4815, 0.2142], ["C", "8f", 0.147, 0.3344, 0.1311], ["C", "8f", 0.1537, 0.4507, 0.679], ["C", "8f", 0.206, 0.3982, 0.0995], ["C", "8f", 0.2083, 0.495, 0.6218], ["N", "8f", 0.0304, 0.2847, 0.8255], ["N", "8f", 0.0935, 0.3774, 0.1882], ["H", "8f", 0.0525, 0.0287, 0.8824], ["H", "8f", 0.0657, 0.4887, 0.7598], ["H", "8f", 0.153, 0.3764, 0.6937], ["H", "8f", 0.2442, 0.3669, 0.0625], ["H", "8f", 0.2469, 0.4514, 0.5984], ["S", "8f", 0.1377, 0.195, 0.0968], ["Br", "8f", 0.1278, 0.1808, 0.4979]]}}, "measured": ["Measured at 223 K: a = 16.393 Å, b = 12.495 Å, c = 9.765 Å and β = 117.44° (Zhu et al., Acta Crystallographica E, 2011; COD 2231146). The relaxed volume is 2.7% smaller. In the measured cell, the relaxed fractional coordinates put every atom but H within 0.15 Å of its measured place, and every H within 0.30 Å. A measured place of H is often rough, above all where it was found with X-rays, which hardly see H and put it too near the atom that it is bonded to."], "notes_on_the_results": {"notes": ["DFT reaches this structure both by itself and after a learned potential has taken the relaxation's first steps. No distortion of lower symmetry was looked for, except any that an order of spins or orbitals brings, so the crystal may be unstable against one.", "The strongest bonds, judged by their lengths, form chains, and the shortest contact between those is N–H at 2.56 Å. Between atoms other than H it is C–N at 3.33 Å.", "The formation energy is relative to solid Hg, graphite, N₂ molecules, H₂ molecules, orthorhombic S₈ and solid Br₂.", "No moments survive from a start with parallel spins.", "The band gap is indirect, from the zone-boundary point k = (1, 0, 0) to Γ. The least direct gap lies at Γ. Here k is in the reciprocal axes of the conventional cell."]}, "run_times": {"relaxation_and_ground_state": ["The learned potential PET-MAD, first guess at the structure, which DFT may not use (66 atoms): 37 s on 4 vCPUs (AMD EPYC).", "r²SCAN+rVV10 single point, 3 runs (66 atoms): from 11 s (8 k-points) to 22 s (12 k-points, spin-polarised) on 16 vCPUs (AMD EPYC), summing to 51 s.", "r²SCAN+rVV10 relaxation, 4 runs (66 atoms): from 20 s (8 k-points, 6 steps) to 46 s (12 k-points, 12 steps) on 16 vCPUs (AMD EPYC), summing to 2.1 min.", "r²SCAN+rVV10 single point with band energies, 3 runs (66 atoms, 12 k-points): from 14 s (bands at 9 k-points) to 41 s (bands at 58 k-points) on 16 vCPUs (AMD EPYC), summing to 78 s.", "r²SCAN+rVV10+SOC single point with band energies (66 atoms, 8 k-points, bands at 11 k-points): 34 s on 16 vCPUs (AMD EPYC).", "Together these used 79 vCPU-minutes."]}}